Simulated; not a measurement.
{"formula": "MgCd5P2Cl6", "space_group": "P-3m1", "property": "refractive index and optical absorption", "method": {"name": "r²SCAN+rVV10 by independent particles, moved to HSE06's gap, without excitons, local fields, phonons or spin–orbit coupling", "program": "dft", "known_error": "In our tests on 54 crystals with direct gaps over 1.2 eV, it missed the refractive index measured below the gap by 3% on average, while Abbe numbers were about a quarter too high, and absorption near the edge was often only half the measured."}, "notes": ["The onsets share the error of HSE06's gap. In our tests on 150 semiconductors to which it gave 1 to 4 eV, HSE06 missed the measured gap by 0.3 eV on average, and was up to about 1 eV too narrow in ionic ones.", "The remaining notes are on the crystal's structure and ground state.", "The gap in r²SCAN+rVV10 is typically 20 to 30% too narrow, by our tests."], "values": {"refractive_index_at_long_wavelengths": 2.1, "electronic_permittivity": 4.4, "refractive_index_at_589_nm": 2.19, "refractive_index_at_589_nm_by_polarisation": {"across c": 2.16, "along c": 2.24}, "birefringence_at_long_wavelengths": 0.067, "birefringence_at_589_nm": 0.078, "abbe_number": 17, "onset_of_direct_absorption_at_1_per_μm_eV": 3.39, "onset_above_band_gap_eV": 0.16, "onset_of_direct_absorption_at_10_per_μm_eV": 4.35, "direct_absorption_at_589_nm_per_μm": 0, "efficiency_of_an_ideal_solar_cell_0.5_μm_thick_by_direct_absorption_percent": 1.6}, "structure": {"cell": {"a": 7.522, "c": 7.109}, "sites": [["Mg", "1a", 0, 0, 0], ["Cd", "2d", "1/3", "2/3", 0.0035], ["Cd", "3f", 0.5, 0, 0.5], ["P", "2d", "1/3", "2/3", 0.348], ["Cl", "6i", 0.1641, 0.8359, 0.8072]], "relaxed_in": "r²SCAN+rVV10", "starting_structure": "a calculated one, made by putting other elements into a structure from the Materials Project or the Crystallography Open Database and relaxing it with the learned potential PET-OMat"}, "ground_state": {"method": "r²SCAN+rVV10", "program": "dft", "energy_above_hull_meV_per_atom": 13, "magnetic_order": "none"}, "notes_on_the_results": {"notes": ["Every transition is moved up by 0.57 eV, which makes the least direct gap 3.37 eV, as in HSE06. The band gap in HSE06 is 3.24 eV, and without phonons nothing is absorbed between the two.", "The transition across r²SCAN+rVV10's least direct gap, at Γ, is allowed: its Kane energy 2|p|²/m is 3.82 eV, as a mean over polarisations (5.7 across c and 0.00 along c). That is summed over the 4 transitions within about 0.03 eV of the lowest.", "Some polarisation reaches 1 per μm at 3.38 eV, and at 3.87 eV all of them do, a spread of 0.49 eV. By axis, it is first reached at 3.38 eV across c and 3.87 eV along c.", "Up to 10 eV, the mean ε₂, smoothed by 0.1 eV, has peaks of 8.6 at 5.8 eV and 4.6 at 8.0 eV."]}, "run_times": {"this_property": ["HSE06 single point with band energies (14 atoms, 36 k-points, bands at 2 k-points): 35 s on 16 vCPUs (Intel Xeon 6975P-C).", "r²SCAN+rVV10 single point with independent-particle optics (14 atoms, 4×4×4 k-mesh, 145 bands, k·p interpolation between the k-points): 80 s on 4 vCPUs (Intel Xeon).", "r²SCAN+rVV10 single point with independent-particle optics (14 atoms, 4×4×4 k-mesh, 1 k-point for the optics, 29 empty bands): 35 s on 4 vCPUs (Intel Xeon).", "Together these used 17 vCPU-minutes."]}}